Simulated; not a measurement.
{"formula": "Ca2FeO4", "space_group": "Pbam", "property": "orbital make-up of the electronic states", "method": {"name": "r²SCAN+U (U = 2.5 eV on Fe), with Löwdin's projections of the states", "program": "our DFT code", "known_error": "In our tests on eleven compounds of Cr to Ni, VASP's U, which acts on other orbitals than our DFT code's, gave the d states 1 to 9 points more of the valence edge, in one made the lowest empty state another band's, and moved the d states' centre up by up to 0.4 eV and the anion's p down by up to 0.6 in the five where those were compared, while another choice of orbitals often changes a share by 10 to 60% of itself."}, "notes": ["Our DFT code projects the states on free atoms' orbitals, made orthogonal by Löwdin's method, and our own script averages over energy, so counts and shares are approximate.", "A shell's centre is the mean energy of the middle 80% of its filled states, over all its element's atoms, and its marks are the means around their 10% and 90% points. Its count includes its share of the bonds, so a formally empty shell has one too.", "What a shell has below the lowest energy that is counted, as in the 2s bands of N, O and F, is left out, so its count can be short.", "Energies are from the Fermi level, and states are counted down to −12 eV. A shell may have gaps between its marks, so its centre is a mean and needn't be a level. Weight in a distant band can pull a mark far out, and the centre too.", "The U lowers the filled states of the shell that it acts on and raises the empty ones, so these figures depend on its size.", "Densities of states are of both spins, and are converged to about 5%, except beside narrow peaks and in dips. Those at the Fermi level are averaged over about 0.1 eV, so beside a steep edge they take in its tail.", "The rest of the states lies in shells that aren't named, such as most elements' outer s, or in no orbital, as between the atoms. Most metals' empty p shells aren't projected on, so their neighbours' counts and shares take in part of that weight.", "The empty d shell of Ca is projected on for the shares, and not for the counts.", "The d shell of Ca is wide enough to take in part of the neighbours' states, so its weight at the Fermi level can be too high.", "The remaining notes are on the crystal's structure and ground state.", "r²SCAN+U can choose the wrong magnetic order, or give one to a crystal that really has none."], "caution": "The crystal's structure or ground state is in some doubt; see the notes after the results.", "values": {"filled_shells": {"Fe 3d": {"electrons_per_atom": 5.6, "centre_eV": -5.96, "lower_mark_eV": -7.1, "upper_mark_eV": -2.7}, "O 2p": {"electrons_per_atom": 5.2, "centre_eV": -2.57, "lower_mark_eV": -4.6, "upper_mark_eV": -1.1}}, "states_at_the_fermi_level_per_eV_per_atom": 0.029, "mean_states_per_eV_per_atom_in_ranges_from_the_fermi_level": {"−1.5 to 0 eV": 0.48, "−0.3 to 0 eV": 0.11, "0 to 0.3 eV": 0.018, "0 to 1.5 eV": 0.095}, "shares_at_the_fermi_level_percent": {"O 2p": 81, "Fe 3d": 16, "Ca 3d": 1, "the rest": 2}, "states_at_the_fermi_level_per_eV_per_atom_of_its_element": {"Ca 3d": 0.001, "Fe 3d": 0.032, "O 2p": 0.041}}, "structure": {"cell": {"a": 5.728, "b": 9.077, "c": 3.215}, "sites": [["Ca", "4g", 0.0877, 0.3184, 0], ["Fe", "2b", 0, 0, 0.5], ["O", "4g", 0.2209, 0.0534, 0], ["O", "4h", 0.12, 0.8142, 0.5]], "relaxed_in": "r²SCAN+U (U = 2.5 eV on Fe)", "starting_structure": "a calculated one from the Open Quantum Materials Database"}, "ground_state": {"method": "r²SCAN+U", "program": "our DFT code", "energy_above_hull_meV_per_atom": 34, "magnetic_order": "ferromagnetic", "kind_of_order_is_decided_in_this_method": false}, "notes_on_the_results": {"notes": ["Within 1.5 eV of the Fermi level the density of states, per eV and atom and averaged over about 0.1 eV, is highest (1.24) at −1.40 eV. It stays above half of that from −2.18 to −1.02 eV, which reaches beyond those 1.5 eV. Unaveraged, it is under 0.002, as in a gap or a very light band, from about +1.10 to +1.50 eV.", "The remaining notes are on the crystal's structure and ground state.", "Another structure of this formula, one built by analogy in space group Pbca, lies 33 meV per atom below the crystal.", "The magnetic order is undecided, since the lowest states are too close to rank with confidence.", "The gap depends on the order: in r²SCAN+U and on the same k-points, another state, with opposed spins and no net moment, has a gap of 0.28 eV.", "The electrons with a U may settle in several states, and this is the lowest that a search found in this cell.", "The crystal comes out as a metal with its U, which suits insulators: a U favours moments, and an order of charges or orbitals that would open a gap can be missed."]}, "run_times": {"this_property": ["Our DFT code, r²SCAN+U single point with density of states, 2 runs (14 atoms, 264 k-points, 1,920-point k-mesh for the density of states, spin-polarised): 62 to 91 s each on 16 vCPUs (Intel Xeon).", "Of these, the runs added for the analysis of the shells (methods run: r²SCAN+U) used 17 vCPU-minutes.", "Of these, the runs added for the analysis of the Fermi level (methods run: r²SCAN+U) used 24 vCPU-minutes.", "A calculation may also rest on runs that weren't added for it."]}}